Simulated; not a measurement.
{"formula": "CsDyCdSe3", "space_group": "Cmcm", "property": "relaxed structure and ground state", "method": {"name": "vdW-DF2", "program": "VASP 6.6.1", "in_general": "The crystal is relaxed with density functional theory in VASP, a plane-wave PAW code, using vdW-DF2, a nonlocal van der Waals functional, with spin. DFT starts from a learned potential's guess (PET-MAD or PET-OMat) where that lies near the starting structure, and from the starting structure too where the guess goes far. A few collinear magnetic orders are tried wherever a moment survives, and the relaxation keeps the starting symmetry unless such an order lowers it. All this is at 0 K, for perfectly ordered crystals, without zero-point energy, spin–orbit coupling or a Hubbard U. VASP gives the energies, forces and stresses, and our own optimiser moves the atoms and the cell, with the stress corrected for the finite cutoff.", "caveats": ["Holding 4f in the core can leave false steps in formation energy against La and Lu, which keep it in the valence. We haven't measured them in vdW-DF2. A frozen 4f shell overstates the lanthanides' contraction. In our r²SCAN tests against measured cells, insulators' volumes were typically 2% too large with Pr or Nd and 1 to 2% too small with Dy to Tm, against 0.5% too large with Y, La or Lu.", "Our PAW files hold the 4f electrons of Dy in the core, as those of a trivalent ion, so its 4f moments and levels are left out unless a method treats that shell by name."]}, "notes": ["Dy is calculated as trivalent, with its 4f electrons held in the core, so their moment and levels are left out.", "Holding 4f in the core can leave false steps in formation energy against La and Lu, which keep it in the valence. We haven't measured them in vdW-DF2. A frozen 4f shell overstates the lanthanides' contraction. In our r²SCAN tests against measured cells, insulators' volumes were typically 2% too large with Pr or Nd and 1 to 2% too small with Dy to Tm, against 0.5% too large with Y, La or Lu."], "values": {"volume_Å3_per_atom": 34.49, "density_g_per_cm3": 5.17, "formation_energy_eV_per_atom": -1.405, "band_gap_eV": 1.73, "least_direct_gap_eV": 1.73, "magnetic_order_without_4f_moments": "none"}, "structure": {"cell": {"a": 4.402, "b": 16.373, "c": 11.484}, "sites": [["Cs", "4c", 0, 0.2592, 0.25], ["Dy", "4a", 0, 0, 0], ["Cd", "4c", 0, 0.546, 0.25], ["Se", "4c", 0, 0.9423, 0.25], ["Se", "8f", 0, 0.3799, 0.5425]], "relaxed_in": "vdW-DF2", "starting_structure": "a measured one from the Crystallography Open Database", "before_relaxation": {"space_group": "Cmcm", "cell": {"a": 4.242, "b": 15.827, "c": 11.083}, "sites": [["Cs", "4c", 0, 0.2574, 0.25], ["Dy", "4a", 0, 0, 0], ["Cd", "4c", 0, 0.5417, 0.25], ["Se", "4c", 0, 0.9402, 0.25], ["Se", "8f", 0, 0.3798, 0.5453]]}}, "measured": ["Measured at 153 K: a = 4.242 Å, b = 15.827 Å and c = 11.083 Å (Mitchell et al., Inorganic Chemistry, 2003; COD 4313794). The relaxed volume is 11.2% larger. In the measured cell, the relaxed fractional coordinates put every atom within 0.07 Å of its measured place."], "notes_on_the_results": {"notes": ["Relaxed CsDyCdSe₃: space group Cmcm, 12 atoms in the primitive cell, 34.49 Å³ per atom, 5.17 g/cm³", "Neighbours: Cs has 8 Se (2 at 3.72, 2 at 3.90 and 4 at 3.96 Å). Dy has 6 Se (4 at 2.99 and 2 at 3.02 Å) [DySe₆ octahedron, angles 85 to 95°]. Cd has 4 Se (2 at 2.67 and 2 at 2.78 Å) [CdSe₄ tetrahedron, angles 105 to 126°]. Se1 has 2 Cd at 2.78 Å, 2 Dy at 3.02 Å and 2 Cs at 3.72 Å. Se2 has 1 Cd at 2.67 Å, 2 Dy at 2.99 Å and 3 Cs (1 at 3.90 and 2 at 3.96 Å). The shortest Dy–Cd distance is 3.69 Å.", "Formation energy: −1.405 eV per atom, from bcc Cs (space group Im-3m), hcp Dy (space group P6_3/mmc), hcp Cd (space group P6_3/mmc) and trigonal Se (space group P3_121).", "Magnetism: no moments survive from a start with parallel spins. Dy's 4f moment is left out, since its 4f electrons are held in the core.", "Band gap (vdW-DF2): 1.73 eV, direct, at Γ."]}, "run_times": {"this_calculation": ["VASP, vdW-DF2 single point, 2 runs (12 atoms): 62 s (20 k-points, spin-polarised, light settings) and 80 s (81 k-points) on 16 vCPUs (AMD EPYC).", "The learned potential PET-OMat, finite-difference Hessian to precondition DFT's relaxation (12 atoms): 10 s on 4 vCPUs (Intel Xeon).", "VASP, vdW-DF2 relaxation (12 atoms, 20 k-points, 5 steps): 3.4 min on 16 vCPUs (AMD EPYC).", "VASP, vdW-DF2 single point with band energies (12 atoms, 24 k-points, bands at 53 k-points): 2.5 min on 16 vCPUs (Intel Xeon).", "Together these used 2.2 vCPU-hours."]}}